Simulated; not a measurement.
{"formula": "GaSiAsSe", "space_group": "P3m1", "property": "phonon spectrum", "method": {"name": "harmonic phonons by finite displacements in r²SCAN+rVV10", "program": "The DFT code for the forces and phonopy 4.13 for the interpolation, with our own scripts for the force constants and sums", "known_error": "In our tests of r²SCAN on insulators without moments, the highest optical frequency at Γ, without any longitudinal shift, was typically 1.3% from the measured one (91 crystals) and the entropy at 298 K 1.2% (62), with nine in ten within about 6 and 4%, but one soft polar mode was 30% too low."}, "notes": ["The force constants are from frozen waves at 8 distinct wavevectors, on a superlattice that is at least 14 Å across.", "The LO–TO splitting is from Born charges and ε∞ found by perturbation theory with r²SCAN.", "The sums over the modes are given whether or not the crystal survives to each temperature, and leave out anharmonicity and thermal expansion.", "An instability between the calculated wavevectors could be missed, as could a weak one to a uniform strain.", "The Debye temperature is that of a Debye spectrum with the same mean frequency, and can lie far from the usual one, which rests on the sound waves.", "The dispersion's lines are in the reciprocal axes of the conventional cell, and run from Γ up to the wave that doubles the primitive cell. A point with * is interpolated, which is least sure for the lowest branches, and can make a real mode imaginary. At ζ = 0 the longitudinal modes have their shift for that direction."], "caution": "The crystal's structure or ground state is in some doubt; see the notes after the results.", "values": {"has_imaginary_modes": false, "highest_frequency_cm-1": 450, "optical_frequencies_at_gamma_cm-1": [69, 69, 145, 216, 216, 266, 372, 372, 450], "frequencies_at_zone_boundary_cm-1": {"A": [19, 19, 34, 67, 67, 140, 216, 216, 270, 372, 372, 450], "L": [62, 74, 101, 113, 145, 189, 214, 240, 252, 346, 380, 438], "M": [69, 77, 96, 112, 142, 189, 214, 238, 252, 346, 378, 439]}, "dispersion_cm-1": {"(ζ, 0, 0)": {"ζ = 0": [0, 0, 0, 69, 69, 145, 216, 233, 266, 372, 379, 450], "ζ = 1/8*": [24, 37, 63, 79, 101, 142, 215, 235, 257, 366, 379, 444], "ζ = 1/4": [53, 64, 95, 100, 138, 150, 213, 230, 251, 354, 376, 437], "ζ = 3/8*": [70, 75, 93, 111, 142, 178, 213, 234, 252, 347, 376, 437], "ζ = 1/2": [69, 77, 96, 112, 142, 189, 214, 238, 252, 346, 378, 439]}, "(ζ, ζ, 0)": {"ζ = 0": [0, 0, 0, 69, 69, 145, 216, 233, 266, 372, 379, 450], "ζ = 1/6*": [54, 86, 91, 123, 136, 153, 216, 230, 246, 353, 372, 433], "ζ = 1/4": [75, 86, 103, 140, 153, 171, 222, 232, 239, 349, 359, 428], "ζ = 1/3*": [88, 89, 100, 144, 169, 174, 229, 229, 231, 348, 349, 426], "ζ = 1/2": [69, 77, 96, 112, 142, 189, 214, 238, 252, 346, 378, 439]}, "(0, 0, ζ)": {"ζ = 0": [0, 0, 0, 69, 69, 145, 216, 216, 270, 372, 372, 450], "ζ = 1/8*": [7, 7, 13, 68, 68, 144, 216, 216, 270, 372, 372, 450], "ζ = 1/4*": [13, 13, 24, 68, 68, 143, 216, 216, 270, 372, 372, 450], "ζ = 3/8*": [18, 18, 31, 68, 68, 141, 216, 216, 270, 372, 372, 450], "ζ = 1/2": [19, 19, 34, 67, 67, 140, 216, 216, 270, 372, 372, 450]}}, "density_of_states": {"bin_width_cm-1": 25, "percent_of_modes": [0, 2, 8, 14, 6, 11, 4, 3, 8, 14, 3, 0, 0, 5, 8, 3, 0, 8, 0]}, "mean_frequency_cm-1": 209, "mean_frequency_by_element_cm-1": {"Ga": 176, "Si": 334, "As": 166, "Se": 157}, "debye_temperature_of_the_mean_frequency_K": 400, "widest_gap_cm-1": 75, "branch_groups": [{"branches": 6, "range_cm-1": [0, 189], "kinetic_energy_percent": {"As": 40, "Se": 29, "Ga": 23}}, {"branches": 3, "range_cm-1": [213, 271], "kinetic_energy_percent": {"Ga": 50, "Se": 42}}, {"branches": 2, "range_cm-1": [346, 380], "kinetic_energy_percent": {"Si": 81, "As": 18}}, {"branches": 1, "range_cm-1": [425, 450], "kinetic_energy_percent": {"Si": 80, "Ga": 12}}], "zero_point_energy_meV_per_atom": 38.8, "vibrational_free_energy_meV_per_atom": {"50 K": 38, "100 K": 35, "200 K": 17, "298 K": -10, "600 K": -135, "1000 K": -359}, "vibrational_entropy_J_per_K_mol_atoms": {"50 K": 3.6, "100 K": 10.4, "200 K": 22.3, "298 K": 30.8, "600 K": 47.3, "1000 K": 59.8}, "isochoric_heat_capacity_J_per_K_mol_atoms": {"50 K": 6.6, "100 K": 13.5, "200 K": 20.2, "298 K": 22.5, "600 K": 24.3, "1000 K": 24.7}, "isochoric_specific_heat_at_298_K_J_per_g_K": 0.357, "mean_on_site_force_constant_N_per_m": {"Ga": 163, "Si": 206, "As": 162, "Se": 140}, "rms_displacement_along_one_axis_at_298_K_Å": {"Ga": 0.107, "Si": 0.101, "As": 0.101, "Se": 0.105}, "rms_displacement_along_one_axis_at_0_K_Å": {"Ga": 0.045, "Si": 0.05, "As": 0.043, "Se": 0.043}, "rms_displacement_by_axis_at_298_K_Å": {"Ga": {"c": 0.121, "perpendicular to c": 0.1}, "Si": {"c": 0.119, "perpendicular to c": 0.091}, "As": {"c": 0.118, "perpendicular to c": 0.091}, "Se": {"c": 0.125, "perpendicular to c": 0.094}}}, "structure": {"cell": {"a": 3.72, "c": 7.941}, "sites": [["Ga", "1a", 0, 0, 0], ["Si", "1a", 0, 0, 0.2999], ["As", "1b", "1/3", "2/3", 0.4336], ["Se", "1c", "2/3", "1/3", 0.8538]], "relaxed_in": "r²SCAN+rVV10", "starting_structure": "a calculated one from the Alexandria database"}, "ground_state": {"method": "r²SCAN+rVV10", "program": "dft", "energy_above_hull_meV_per_atom": 39, "magnetic_order": "none"}, "notes_on_the_results": {"notes": ["The optical frequencies at Γ are without the shift of the longitudinal modes, which takes none above the highest.", "The zone's boundary is listed only where a wave doubles the cell. The softest mode there has 32% of its kinetic energy on Se, 29% on Ga, 28% on As and 11% on Si, and moves the atoms mostly perpendicular to c.", "The remaining notes are on the crystal's structure and ground state.", "At its size, the gap in r²SCAN+rVV10 is typically 20 to 40% too narrow, by our tests, and can be under half the real one."]}, "run_times": {"this_property": ["r²SCAN+rVV10 single point, 9 runs (4 atoms, 288 k-points): 12 to 20 s each on 4 vCPUs (AMD EPYC), summing to 2.7 min.", "r²SCAN+rVV10 single point, 48 runs: from 6 s (8 atoms, 144 k-points) to 27 s (16 atoms, 72 k-points) on 16 vCPUs, summing to 12 min.", "r²SCAN DFPT permittivity and Born charges with their ground state (4 atoms, 243 k-points, 1,125-point k-mesh for the density and further k-points of its own for the field's response): 61 s on 4 vCPUs (AMD EPYC).", "phonopy, phonon spectrum and thermal properties from given force constants (4 atoms): 2 s on 4 vCPUs (AMD EPYC).", "phonopy, phonon density of states from given force constants (4 atoms): 1 s on 4 vCPUs (AMD EPYC).", "phonopy, phonon dispersion from given force constants (4 atoms): 2 s on 4 vCPUs (AMD EPYC).", "Together these used 3.5 vCPU-hours."]}}